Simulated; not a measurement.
{"material": "amorphous Sc₀.₅Ta₀.₅O₁.₇₁N₀.₁₉ on 4H-SiC", "family": "amorphous insulators on GaN and silicon carbide", "design": {"channel": "4H-SiC", "host": "Sc", "guest": "Ta", "share": 0.5, "nitrogen": 0.1}, "what": "one cell of amorphous Sc₀.₅Ta₀.₅O₁.₇₁N₀.₁₉", "formula": "Sc17Ta17N6O59", "method": "Quenched from the melt with the learned potential PET-MAD, which also gave the vibrations, and relaxed with its cell in r²SCAN (our DFT code). The gap with vibrations is from one snapshot, so its difference from the gap at rest is noisy. A gap is at Γ. It passes over one filled level for every 20 anions, and up to as many empty ones that are spread over fewer than ten atoms. The optical permittivity is from r²SCAN in VASP.", "check_against_measurements": {"summary": "Barriers for holes were compared with 18 photoemission values from three groups, mostly of simple oxides on GaN. A change of insulator within one group's values was 0.63 eV off, against 1.03 eV for predicting no change, but among the metal oxides alone it was hardly better than predicting no change. Barriers for electrons failed the same check (1.6 eV off, no better than no change), and oxynitrides, the interface's own dipole and the other properties are unchecked.", "properties": {"barrier for holes": {"bar": "missed, with an error in a change of 0.63 eV, where 0.5 was allowed and predicting no change gives 1.03", "least_change_taken_as_resolved": "0.65 eV"}}, "failed": {"barrier for electrons": "an error in a change of 1.63 eV, against a bar of 0.50 and 1.60 for predicting no change"}}, "known_limit": "Against 12 measured cases on GaN and SiC, ten of this method's conduction edges were within about 0.8 eV, as often high as low. MgO's was about 3 eV too low, and that of an oxide of Al and Ti 1.5 eV too high. So a change in the barrier for electrons between insulators was no better than predicting none.", "caveats": ["By our own rule, a cell is partly crystallised if its cations' strongest Bragg peak is over half a perfect crystal's. Glassy ones have 0.15 to 0.4 of it, and some lie between.", "The hybrid's gaps of these glasses can miss those of real films by about 2 eV either way. Silica's is 9.9 eV against a measured 8.9 (Afanas'ev and Stesmans, 2000), and MgO's barriers on GaN are 2.3 eV for holes and 0.1 for electrons, against a measured 1.2 and 2.8 (Supardan and colleagues, 2019)."], "quench_ps": 14.1, "partly_crystallised": false, "density_g_cm3": 5.793, "optical_permittivity_zz": 4.095, "gap_ev": {"r2scan": 3.549, "hse06": 4.524, "dielectric_dependent_pbe0": 5.238, "dielectric_dependent_pbe0_with_vibrations": 5.276}, "cations": {"Sc": {"anions_around": 5.882, "median_bond_angstrom": 2.118}, "Ta": {"anions_around": 5.706, "median_bond_angstrom": 1.965}}, "largest_force_left_ev_angstrom": 0.057, "structure_from_learned_potential": {"lattice_angstrom": [[11.201, 0.0, 0.0], [0.0, 11.201, 0.0], [0.0, 0.0, 11.201]], "sites_fractional": [["O", 0.066, 0.4304, 0.0451], ["O", 0.1802, 0.1293, 0.4377], ["O", 0.8295, 0.5254, 0.455], ["Sc", 0.992, 0.5866, 0.9986], ["Sc", 0.9871, 0.1163, 0.4401], ["O", 0.5982, 0.4057, 0.8725], ["Ta", 0.5493, 0.3731, 0.3565], ["Sc", 0.4226, 0.3745, 0.8848], ["O", 0.0016, 0.4725, 0.6295], ["O", 0.8202, 0.232, 0.8708], ["Ta", 0.0009, 0.638, 0.6829], ["N", 0.0222, 0.3061, 0.3862], ["O", 0.0497, 0.007, 0.5771], ["Sc", 0.2049, 0.1241, 0.9367], ["O", 0.4008, 0.482, 0.0308], ["O", 0.2175, 0.2924, 0.2415], ["O", 0.6052, 0.981, 0.3987], ["Ta", 0.7415, 0.8457, 0.3802], ["O", 0.4342, 0.4846, 0.2894], ["O", 0.9306, 0.0703, 0.2474], ["Sc", 0.9204, 0.8963, 0.6456], ["Ta", 0.7521, 0.3809, 0.8275], ["O", 0.1838, 0.6016, 0.6369], ["O", 0.9311, 0.209, 0.5946], ["O", 0.747, 0.8934, 0.738], ["O", 0.6013, 0.6589, 0.6966], ["N", 0.3415, 0.7288, 0.2087], ["O", 0.1797, 0.3148, 0.6065], ["Sc", 0.9689, 0.302, 0.9827], ["O", 0.676, 0.6938, 0.4228], ["Ta", 0.4648, 0.0618, 0.7879], ["O", 0.2379, 0.5067, 0.1771], ["Sc", 0.0321, 0.1405, 0.7152], ["O", 0.8533, 0.4679, 0.9237], ["Sc", 0.9933, 0.9808, 0.0834], ["Ta", 0.1893, 0.8655, 0.8331], ["Ta", 0.2127, 0.7328, 0.5345], ["Ta", 0.3026, 0.5926, 0.3227], ["O", 0.357, 0.0232, 0.9049], ["Sc", 0.8989, 0.3637, 0.5134], ["O", 0.0457, 0.1455, 0.0213], ["O", 0.7658, 0.419, 0.6666], ["Ta", 0.2747, 0.8754, 0.2697], ["Ta", 0.1484, 0.423, 0.7332], ["Sc", 0.2924, 0.6405, 0.0482], ["Ta", 0.78, 0.5708, 0.2942], ["O", 0.1593, 0.7081, 0.3616], ["O", 0.6023, 0.0641, 0.8768], ["O", 0.7084, 0.896, 0.2204], ["O", 0.1235, 0.6712, 0.0782], ["O", 0.8172, 0.9753, 0.0169], ["O", 0.1866, 0.0508, 0.764], ["N", 0.9172, 0.7714, 0.0733], ["O", 0.9378, 0.5564, 0.223], ["O", 0.4423, 0.2355, 0.7703], ["O", 0.1174, 0.9004, 0.2111], ["Ta", 0.6199, 0.7979, 0.7795], ["Sc", 0.4722, 0.2433, 0.5844], ["O", 0.6344, 0.1451, 0.6383], ["O", 0.3696, 0.313, 0.4553], ["Ta", 0.6983, 0.0934, 0.4941], ["O", 0.3165, 0.2651, 0.0048], ["N", 0.6888, 0.4274, 0.279], ["O", 0.2745, 0.8886, 0.4404], ["O", 0.6531, 0.7737, 0.9431], ["O", 0.1889, 0.4763, 0.39], ["O", 0.7115, 0.6656, 0.1682], ["O", 0.56, 0.2001, 0.4138], ["O", 0.2991, 0.4525, 0.7895], ["O", 0.3535, 0.6531, 0.4749], ["O", 0.6771, 0.143, 0.1814], ["O", 0.4898, 0.8913, 0.7405], ["O", 0.1378, 0.9474, 0.9707], ["O", 0.468, 0.2706, 0.215], ["O", 0.035, 0.7566, 0.5592], ["O", 0.3786, 0.9962, 0.2255], ["O", 0.9303, 0.0181, 0.7793], ["Sc", 0.0258, 0.7329, 0.2234], ["Ta", 0.8205, 0.1975, 0.2415], ["O", 0.3993, 0.0806, 0.6144], ["O", 0.8414, 0.6717, 0.6712], ["O", 0.0902, 0.29, 0.8273], ["N", 0.8138, 0.9574, 0.4975], ["Sc", 0.0612, 0.4119, 0.2282], ["O", 0.5752, 0.4289, 0.5131], ["Sc", 0.6947, 0.5659, 0.573], ["Sc", 0.5267, 0.0925, 0.263], ["Ta", 0.7567, 0.8097, 0.0794], ["Sc", 0.7775, 0.0484, 0.8631], ["N", 0.7967, 0.21, 0.4112], ["O", 0.0458, 0.7877, 0.7869], ["O", 0.9005, 0.314, 0.1521], ["O", 0.2474, 0.8471, 0.6599], ["Sc", 0.2389, 0.0156, 0.5712], ["O", 0.8806, 0.7669, 0.3321], ["O", 0.0606, 0.5554, 0.8299], ["Ta", 0.1961, 0.3014, 0.4291], ["Ta", 0.3412, 0.3602, 0.1441], ["O", 0.2865, 0.7528, 0.8994]]}, "structure_after_r2scan": {"lattice_angstrom": [[11.488, -0.33, -0.164], [-0.33, 10.83, -0.058], [-0.164, -0.058, 11.229]], "sites_fractional": [["O", 0.0458, 0.4311, 0.0604], ["O", 0.175, 0.1196, 0.423], ["O", 0.8283, 0.5229, 0.4653], ["Sc", 0.9967, 0.5938, 0.9927], ["Sc", 0.9825, 0.1061, 0.4086], ["O", 0.5989, 0.4219, 0.9052], ["Ta", 0.5503, 0.383, 0.3574], ["Sc", 0.4298, 0.3746, 0.8934], ["O", 0.9952, 0.4614, 0.6316], ["O", 0.8059, 0.2357, 0.8674], ["Ta", 0.0063, 0.6347, 0.6835], ["N", 0.0246, 0.3018, 0.3871], ["O", 0.0381, 0.0165, 0.5692], ["Sc", 0.1948, 0.1378, 0.9219], ["O", 0.393, 0.4879, 0.0353], ["O", 0.2181, 0.2893, 0.2449], ["O", 0.6194, 0.9796, 0.3982], ["Ta", 0.7432, 0.8495, 0.3801], ["O", 0.4323, 0.4908, 0.2918], ["O", 0.9499, 0.0494, 0.2375], ["Sc", 0.9201, 0.8908, 0.6526], ["Ta", 0.7395, 0.3904, 0.8425], ["O", 0.1855, 0.5951, 0.6403], ["O", 0.8755, 0.1929, 0.5798], ["O", 0.7534, 0.891, 0.7356], ["O", 0.6133, 0.6609, 0.7123], ["N", 0.3441, 0.7375, 0.2197], ["O", 0.1609, 0.2992, 0.6046], ["Sc", 0.9598, 0.2944, 0.9802], ["O", 0.682, 0.6917, 0.4301], ["Ta", 0.4724, 0.0529, 0.7677], ["O", 0.2386, 0.5058, 0.1806], ["Sc", 0.0191, 0.1536, 0.694], ["O", 0.8537, 0.4836, 0.9248], ["Sc", 0.0094, 0.9803, 0.0796], ["Ta", 0.2057, 0.8703, 0.8363], ["Ta", 0.2153, 0.7346, 0.5361], ["Ta", 0.3094, 0.5969, 0.3283], ["O", 0.3487, 0.0051, 0.8635], ["Sc", 0.9005, 0.3589, 0.4967], ["O", 0.055, 0.152, 0.0193], ["O", 0.7455, 0.4261, 0.6838], ["Ta", 0.2707, 0.8818, 0.2803], ["Ta", 0.1529, 0.4239, 0.7303], ["Sc", 0.2878, 0.6447, 0.0585], ["Ta", 0.787, 0.5802, 0.3082], ["O", 0.1645, 0.7079, 0.361], ["O", 0.6054, 0.0164, 0.8636], ["O", 0.7457, 0.9246, 0.2223], ["O", 0.1231, 0.6726, 0.0922], ["O", 0.8265, 0.9956, 0.0271], ["O", 0.1707, 0.0705, 0.7541], ["N", 0.9194, 0.7719, 0.0697], ["O", 0.9378, 0.5516, 0.2428], ["O", 0.4752, 0.2352, 0.7783], ["O", 0.1233, 0.9011, 0.2101], ["Ta", 0.6181, 0.8123, 0.7847], ["Sc", 0.4899, 0.2529, 0.5867], ["O", 0.6294, 0.1363, 0.633], ["O", 0.366, 0.3096, 0.4677], ["Ta", 0.7215, 0.1012, 0.4982], ["O", 0.3206, 0.26, 0.0069], ["N", 0.683, 0.4396, 0.2806], ["O", 0.2711, 0.8962, 0.4509], ["O", 0.6599, 0.7824, 0.9493], ["O", 0.1918, 0.4758, 0.3926], ["O", 0.712, 0.6866, 0.1882], ["O", 0.5739, 0.2133, 0.4213], ["O", 0.3045, 0.4317, 0.7853], ["O", 0.3536, 0.659, 0.4836], ["O", 0.6379, 0.119, 0.1557], ["O", 0.4921, 0.8839, 0.7054], ["O", 0.1495, 0.9544, 0.9683], ["O", 0.4637, 0.2748, 0.2237], ["O", 0.0447, 0.7484, 0.5562], ["O", 0.3709, 0.0091, 0.2365], ["O", 0.9309, 0.0276, 0.7801], ["Sc", 0.0232, 0.734, 0.2324], ["Ta", 0.7984, 0.1274, 0.199], ["O", 0.393, 0.0899, 0.6122], ["O", 0.855, 0.6803, 0.6709], ["O", 0.0814, 0.2932, 0.8253], ["N", 0.8165, 0.9514, 0.5032], ["Sc", 0.0695, 0.4199, 0.2393], ["O", 0.5722, 0.4394, 0.5174], ["Sc", 0.6987, 0.5732, 0.5847], ["Sc", 0.5244, 0.0969, 0.2758], ["Ta", 0.7658, 0.815, 0.0834], ["Sc", 0.78, 0.0481, 0.8605], ["N", 0.7973, 0.1833, 0.3626], ["O", 0.0543, 0.7895, 0.7863], ["O", 0.8605, 0.2626, 0.1206], ["O", 0.245, 0.8554, 0.6634], ["Sc", 0.2251, 0.0288, 0.5778], ["O", 0.8831, 0.7672, 0.339], ["O", 0.0718, 0.5513, 0.8308], ["Ta", 0.201, 0.2941, 0.4293], ["Ta", 0.3405, 0.3605, 0.1497], ["O", 0.2838, 0.7469, 0.9045]]}, "run_times": ["r²SCAN and HSE06 on the channel's crystal in our DFT code (8 atoms): 8 s on 16 vCPUs (Intel Xeon).", "melt, quench and vibrations of the glass with PET-MAD, 6 runs (99 atoms): 1,818 to 2,136 s each on 4 vCPUs (AMD EPYC).", "r²SCAN relaxation of the glass in our DFT code, 6 runs (99 atoms): 211 to 496 s each on 16 vCPUs (Intel Xeon).", "levels of the glass in our DFT code, once with HSE06 and twice with dielectric-dependent PBE0, 6 runs (99 atoms): 332 to 553 s each on 16 vCPUs (Intel Xeon).", "melt and quench of the insulator on the channel with PET-MAD, 10 runs (278 atoms): 973 to 2,416 s each on 16 vCPUs (AMD EPYC, Intel Xeon).", "r²SCAN relaxation of the stack in our DFT code, 10 runs (374 atoms): 226 to 627 s each on 16 vCPUs (Intel Xeon)."]}